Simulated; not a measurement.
{"formula": "Cs2TlAgBr6", "space_group": "Fm-3m", "property": "relaxed structure and ground state", "method": {"name": "r²SCAN-L", "program": "VASP 6.6.1", "in_general": "The crystal is relaxed with density functional theory in VASP, a plane-wave PAW code, using r²SCAN-L, a meta-GGA functional that takes the density's Laplacian in place of the orbitals' kinetic energy, with spin. DFT starts from a learned potential's guess (PET-MAD or PET-OMat) where that lies near the starting structure, and from the starting structure too where the guess goes far. A few collinear magnetic orders are tried wherever a moment survives, and the relaxation keeps the starting symmetry unless such an order lowers it. All this is at 0 K, for perfectly ordered crystals, without zero-point energy, spin–orbit coupling, a Hubbard U or long-range dispersion forces. VASP gives the energies, forces and stresses, and our own optimiser moves the atoms and the cell, with the stress corrected for the finite cutoff. With moments it converges badly in VASP at these settings. In our tests on 16 small magnets a tenth of its runs failed, and only four crystals had a result after four or more hours on 16 CPUs. Four elements that it doesn't take here converged in it to energies that seem too low by over 0.1 eV per atom, and a compound could do the same.", "caveats": ["In our tests this functional took one or more elements, which it isn't run on, to energies that seem too low by over 0.1 eV per atom. A compound could do the same."]}, "values": {"volume_Å3_per_atom": 34.85, "density_g_per_cm3": 5.04, "formation_energy_eV_per_atom": -1.174, "band_gap_eV": 0.0, "magnetic_order": "none"}, "structure": {"cell": {"a": 11.17}, "sites": [["Cs", "8c", 0.25, 0.25, 0.25], ["Tl", "4a", 0, 0, 0], ["Ag", "4b", 0.5, 0.5, 0.5], ["Br", "24e", 0.2523, 0, 0]], "relaxed_in": "r²SCAN-L", "starting_structure": "a calculated one from the Materials Project", "before_relaxation": {"space_group": "Fm-3m", "cell": {"a": 11.148}, "sites": [["Cs", "8c", 0.25, 0.25, 0.25], ["Tl", "4a", 0, 0, 0], ["Ag", "4b", 0.5, 0.5, 0.5], ["Br", "24e", 0.2515, 0, 0]]}}, "notes_on_the_results": {"notes": ["Relaxed Cs₂TlAgBr₆: space group Fm-3m, 10 atoms in the primitive cell, 34.85 Å³ per atom, 5.04 g/cm³", "Neighbours: Cs has 12 Br at 3.95 Å [CsBr₁₂ cuboctahedron]. Tl has 6 Br at 2.82 Å [TlBr₆ octahedron]. Ag has 6 Br at 2.77 Å [AgBr₆ octahedron]. Br has 1 Ag at 2.77 Å, 1 Tl at 2.82 Å (Ag–Br–Tl 180°) and 4 Cs at 3.95 Å.", "Formation energy: −1.174 eV per atom, from bcc Cs (space group Im-3m), hcp Tl (space group P6_3/mmc), fcc Ag (space group Fm-3m) and solid Br₂ (space group Cmce).", "Magnetism: no moments. No lower state came from starting with parallel spins.", "Band gap (r²SCAN-L): none, as the valence and conduction bands overlap, by at least 0.18 eV. The density of states at the Fermi level, averaged over about 0.1 eV, is 0.18 per eV per atom."]}, "run_times": {"this_calculation": ["VASP, r²SCAN-L single point, 4 runs (10 atoms): from 2.2 min (4×4×4 k-mesh, light settings) to 8.4 min (4×4×4 k-mesh, spin-polarised, light settings) on 4 vCPUs, summing to 20 min.", "The learned potential PET-OMat, finite-difference Hessian to precondition DFT's relaxation, 2 runs (10 atoms): 11 s each on 4 vCPUs (AMD EPYC).", "VASP, r²SCAN-L relaxation, 2 runs (10 atoms): 2.3 min (4×4×4 k-mesh, 3 steps) and 3.3 min (5×5×5 k-mesh, 4 steps) on 16 vCPUs (Intel Xeon).", "VASP, r²SCAN-L single point with band energies (10 atoms, 5×5×5 k-mesh, bands at 125 k-points): 5.1 min on 16 vCPUs (Intel Xeon).", "Together these used 4.2 vCPU-hours."]}}